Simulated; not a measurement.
{"material": "amorphous In₅₁Ge₂₂Si₁₄Zn₁₃ oxide", "nominal_atomic_percent": {"Ge": 8.41, "In": 19.5, "O": 61.76, "Si": 5.35, "Zn": 4.97}, "how_its_cells_were_made": "The learned potential PET-MAD-S 1.6 cooled 6 melts of about 102 atoms (starting temperature 3100 to 3700 K) at 68 to 82 K/ps, with its pressure corrected to DFT's, to 45% of their starting temperature, and then to 300 K in a few ps. VASP, in r²SCAN+rVV10 without spin, then relaxed each glass's atoms and volume at 0 K. Springs kept the hot anions from pairing. So fast a quench leaves more disorder than a real glass has, and the composition may really crystallise or unmix.", "cell": "Number 6 of 6. One cell's values scatter about the glass's.", "atoms_in_the_cell": {"Ge": 8, "In": 20, "O": 63, "Si": 6, "Zn": 5}, "structure": {"method": "A learned potential's quench, last relaxed in r²SCAN+rVV10 by our DFT code.", "cubic_cell_side_angstrom": 10.928, "positions_angstrom": {"Ge": [[3.2, 1.95, 10.88], [3.78, 5.97, 8.38], [2.76, 0.64, 2.73], [7.4, 9.9, 0.74], [1.36, 8.85, 5.38], [3.96, 6.96, 1.22], [9.98, 7.65, 1.98], [8.39, 1.9, 0.53]], "In": [[1.06, 5.89, 3.97], [1.32, 5.24, 10.56], [1.78, 9.32, 1.18], [10.35, 0.24, 6.65], [3.81, 9.06, 7.11], [1.09, 8.29, 8.86], [5.17, 9.19, 3.64], [9.66, 4.14, 2.31], [8.14, 5.58, 5.01], [4.39, 6.11, 5.0], [2.86, 3.3, 7.84], [2.83, 3.89, 2.34], [5.74, 4.09, 10.73], [6.26, 7.57, 9.58], [8.48, 9.22, 4.55], [5.73, 0.39, 9.52], [9.08, 5.96, 10.22], [10.83, 5.54, 7.48], [7.83, 1.79, 4.3], [6.87, 6.89, 2.2]], "O": [[6.75, 9.05, 2.1], [9.17, 1.92, 2.15], [2.25, 3.41, 0.29], [8.58, 7.15, 0.96], [4.22, 4.48, 9.22], [4.53, 8.14, 5.38], [3.45, 8.39, 0.44], [4.91, 2.1, 10.38], [9.73, 9.13, 2.89], [5.94, 4.89, 4.36], [9.7, 1.58, 10.35], [2.55, 9.87, 8.55], [6.62, 10.36, 4.5], [9.4, 2.03, 7.34], [7.08, 1.51, 6.24], [7.55, 7.35, 4.15], [2.45, 6.6, 9.31], [6.36, 2.49, 3.17], [0.81, 1.59, 5.75], [1.0, 4.0, 8.59], [3.55, 10.05, 2.7], [7.03, 3.15, 8.25], [9.53, 7.03, 6.62], [10.87, 6.6, 9.3], [7.03, 0.72, 0.63], [2.45, 10.35, 5.63], [10.05, 6.25, 3.13], [6.26, 9.46, 10.37], [2.66, 0.24, 0.02], [2.65, 5.8, 1.28], [0.48, 0.68, 8.52], [0.44, 4.9, 5.69], [6.94, 5.44, 9.47], [1.65, 7.91, 3.96], [7.12, 5.41, 6.78], [7.61, 0.63, 8.68], [8.03, 9.22, 6.62], [5.51, 6.5, 0.37], [9.08, 9.84, 0.43], [2.6, 1.67, 9.17], [3.38, 1.78, 6.62], [5.01, 4.27, 1.83], [3.45, 5.23, 6.82], [9.15, 4.64, 8.44], [7.53, 4.88, 2.44], [2.82, 1.62, 4.15], [8.2, 7.66, 8.89], [4.77, 7.19, 2.81], [0.79, 9.87, 10.27], [4.81, 7.36, 8.14], [10.35, 4.76, 0.43], [0.72, 3.83, 3.08], [9.03, 3.69, 4.46], [2.95, 5.07, 4.02], [5.23, 10.35, 7.77], [9.31, 0.41, 4.58], [1.86, 7.94, 6.82], [10.12, 9.28, 8.14], [10.7, 9.47, 5.5], [0.52, 7.66, 1.08], [3.52, 1.9, 1.79], [7.68, 3.44, 0.2], [1.12, 0.07, 2.35]], "Si": [[8.95, 8.25, 7.56], [6.17, 4.06, 2.97], [1.81, 0.13, 9.42], [7.55, 4.69, 8.12], [7.8, 1.84, 7.64], [2.36, 1.1, 5.62]], "Zn": [[9.87, 10.58, 9.78], [0.04, 3.18, 4.9], [10.62, 2.56, 8.93], [6.5, 10.55, 6.42], [10.18, 0.22, 2.79]]}}, "density": {"method": "The volume that VASP's r²SCAN+rVV10 gave after the learned potential's quench.", "known_error": "It was 4% from the measured density (root mean square) in 45 oxide glasses and dense films.", "g_per_cm3": 5.57}, "thermal_conductivity": {"method": "Calculated by the harmonic theory of Allen and Feldman, in r²SCAN+rVV10 without spin, by our plane-wave PAW DFT code. That relaxed the cell's atoms again at its volume, to 0.003 eV/Å, and found its force constants by perturbation theory, at 500 eV and Γ. They were interpolated to 4×4×4 wavevectors, with the long-ranged forces of the Born charges. A mode's diffusivity sums its couplings to the others by the heat flux, and we gave that sum's delta function a Gaussian's standard deviation of 1.1 meV, which is four spacings of the lower half of the modes. The modes have Bose–Einstein statistics, and the structure is frozen at every temperature. Anharmonicity, the long free paths of sound waves, any electrons' heat and a film's interfaces are left out.", "known_error": "It usually reads low, and it failed its check on films. For about 55 bulk oxide glasses at room temperature, it gave a median 0.8 of the measured value, and 0.65 to 1.1 for eight in ten. About a quarter of those were measured as diffusivities, which we multiplied by our own heat capacities. For 19 oxide and nitride films the median was 0.8 too, but that range was 0.5 to 1.6, and it predicted the changes between one laboratory's films no better than assuming none. In–Zn and In–Ga–Zn oxides read 0.45 to 0.75, and no oxide of Hf or Zr could be checked. Other temperatures are nearly unchecked, and the cold values can be much lower still, as Si₃N₄'s was at 100 K.", "at_300_k_w_per_m_k": 0.628, "along_x_y_and_z_at_300_k_w_per_m_k": [0.546, 0.648, 0.689], "by_temperature_w_per_m_k": {"100 K": 0.387, "150 K": 0.489, "200 K": 0.554, "250 K": 0.597, "300 K": 0.628, "400 K": 0.666, "500 K": 0.687, "600 K": 0.7}}, "dielectric_response": {"method": "Perturbation theory in r²SCAN+rVV10 by our DFT code, on a shifted 2×2×2 mesh, with the ions' part from the harmonic modes at Γ. One soft mode can dominate that part in a cell.", "known_error": "These weren't themselves checked against measurements. In 356 oxide cells both constants were a median 2% above those of a method in VASP, whose static constant erred by about 25% against measured oxides. That one was 1.6 to 1.8 times too high for five of nine films with much La or Zr, and only 0.4 to 0.6 of the four highest measured constants, those of Nb₂O₅, SrTa₂O₆, LaLuO₃ and a bismuth borate.", "electronic_dielectric_constant": 3.7, "static_dielectric_constant": 15.8, "mean_born_charges_e": {"Ge": 3.3, "In": 3.3, "O": -1.95, "Si": 3.24, "Zn": 2.18}}, "run_times": ["r²SCAN+rVV10 relaxation, perturbation theory with a field and Allen–Feldman sums in our DFT code (102 atoms): 1,034 s on 16 vCPUs (AMD EPYC)."]}